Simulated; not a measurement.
{"step": "CH3CH2I* → C2H5* + I*", "covered_by": "Cl*, 8 in the cell, or 7.8 a nm²", "face": "Ir(111)", "about": "Part of a network of reactions for the thermal atomic layer deposition of Ir on itself. The slab was cut from the crystal at rev-vdW-DF2's lattice (a = 3.859 Å), and is 11.1 Å thick, with its lowest 67% of atoms held. In rev-vdW-DF2's tests of this slab with Cl, CO and an adatom, a finer k-mesh than the energies' moved an energy of adsorption by up to 0.02 eV (1.0%), a wider cell (where the site was the same) by 0.05 eV (2.3%), and more held layers by 0.06 eV (2.9%), where the percentages are of those energies' mean size.", "method": "Plane-wave PAW DFT in our DFT code. rev-vdW-DF2 made the structures and vibrations, from starts that learned potentials proposed, and r²SCAN+rVV10, optB88-vdW and RPBE are single points on those structures. optB88-vdW is close kin to rev-vdW-DF2, so their agreement shows little. RPBE has no dispersion, so it binds large fragments too weakly, to the slab and to each other. A star marks what is adsorbed. Energies are electronic, with no zero-point energy unless they say so. PET-MAD ran with D3 dispersion. The slab is Ir96, with its lowest 64 atoms held, in a cell of 1.03 nm² by 30 Å, with a dipole correction. Its k-mesh is 2×2 shifted for structures and 3×3 shifted for energies, which are extrapolated from a Gaussian smearing of 0.2 eV. Each energy had a search for lower electronic states. rev-vdW-DF2's also tested for a magnet, and the other methods have spin only where it found one. In a bond or a structure the slab's atoms are marked (s) and the layer's (l), and z is from the slab's highest atom under the layer alone. Atoms count as bonded within 1.22 times the sum of their covalent radii plus 0.1 Å, and hollows of different stacking aren't told apart. Wavenumbers are with the slab held still, so by the reduced mass the stretch of a bond to one of its atoms is too low, by up to about half where that atom is much the lighter. The layer is held still too, so the stretch of a heavy atom's bond to one of its light atoms can be several times too low. The layer's copies are spectators, and whatever the equation names is added to them. Every structure has that same count, which stay whole on the slab but are arranged anew, and its energy is taken against the layer alone, as its own search arranged it, which needn't be the lowest way. What is added can squeeze the spectators into the rest of a small cell, which can cost more than on a wide face at this coverage. Only a metal atom that is added, bare or in a complex, may bond to spectators, and not if one of its ligands is their like. Any other bond to one counts as another species, and so as another step. Whether such a layer would form, or last at a process's temperature, isn't tested here. Each reactant and product is at its lowest found, in a cell of its own with the whole layer.", "the_layer_alone_in_rev-vdW-DF2": {"copies_by_their_bonds": {"Cl to 1 Ir": 4, "Cl to 3 Ir": 4}}, "search": "The learned potential PET-MAD began 18 scans and 40 guesses with the bonds half made, tried tops in 112 further arrangements of the spectators, and refined the lowest. DFT tried 2 of its lowest paths, and a lower one may exist. Moves between sites, of the spectators too, are taken to be faster than the step.", "known_errors": ["Against 15 barriers of small molecules on Ru, Rh, Ir and NiAl, derived from measurements (three are those of functionals that match molecular beams, one of them RPBE), the mean absolute error was 0.41 eV (46% of the mean size) in rev-vdW-DF2, 0.50 (55%) in r²SCAN+rVV10, 0.35 (39%) in optB88-vdW and 0.16 (18%) in RPBE. On average rev-vdW-DF2 put the 7 from the gas 0.56 eV (77%) too low, the 5 splittings on the surface 0.29 eV (31%) too low and the 3 recombinations 0.28 eV (22%) too high. In rev-vdW-DF2, 29 differences between them of over 0.2 eV (0.87 on average) were 58% off, and 86% had the right sign. So rev-vdW-DF2 missed our pass mark (0.2 eV and 25%, with differences under 50% off and 85% right in sign). RPBE met it. Trends between faces are barely tested. No measured case had a halogen, a precursor or a large ligand, or was on Mo or a silicide.", "That check is of clean faces. Among spectators only two values were checked, water's binding among O on Ru and CO's barrier to burning among O on Rh (with 0.44 of a layer, against the measured 0.5), and the mean absolute error was 0.18 eV (20% of the mean size) in rev-vdW-DF2, 0.33 (37%) in r²SCAN+rVV10, 0.18 (21%) in optB88-vdW and 0.27 (30%) in RPBE. These are too few for a pass.", "A lower arrangement may exist. A fragment that is no step's reactant has seldom had such a start.", "Of 161 random states and tops on covered faces, a search twice as long from another seed found one lower by over 0.1 eV for 29 (18%), by 1.12 eV at most, and only a higher one for 25. It found one for 1 of the 2 that had none.", "In 14 random cases with no spin in the narrower cells, VASP's r²SCAN+rVV10 gave the saddles' heights over their two ends within 0.008 eV of this program's on average (1.0% of their mean size), and 0.04 eV at worst."], "outcome": "The top is a saddle that was converged on DFT's forces, with a negative curvature along its mode. DFT relaxations from its two sides gave the structures before and after it. Those could stop at 0.05 eV/Å, so either may be a shelf and no true minimum.", "top_above_the_reactants_eV": {"covered": {"r²SCAN+rVV10": 1.87, "optB88-vdW": 1.69, "RPBE": 2.06}, "clean": {"rev-vdW-DF2": 0.21, "r²SCAN+rVV10": 0.22, "optB88-vdW": 0.23, "RPBE": 0.28}}, "top_above_the_free_molecule_eV": {"covered": {"r²SCAN+rVV10": 1.27, "optB88-vdW": 1.15, "RPBE": 2.92, "signs": "agree"}, "clean": {"rev-vdW-DF2": -0.96, "optB88-vdW": -0.9, "RPBE": 0.13}}, "top_above_the_products_eV": {"covered": {"r²SCAN+rVV10": 2.1, "optB88-vdW": 1.87, "RPBE": 1.7}, "clean": {"rev-vdW-DF2": 1.49, "r²SCAN+rVV10": 1.67, "optB88-vdW": 1.49, "RPBE": 1.35}}, "reaction_energy_eV": {"covered": {"rev-vdW-DF2": -0.18, "r²SCAN+rVV10": -0.23, "optB88-vdW": -0.18, "RPBE": 0.36, "range": "0.59 eV, 248% of their mean size (0.05 eV without RPBE)", "signs": "differ, but only by RPBE's"}, "clean": {"rev-vdW-DF2": -1.28, "r²SCAN+rVV10": -1.45, "optB88-vdW": -1.26, "RPBE": -1.07}}, "rise_of_the_top_from_the_clean_face_eV": {"r²SCAN+rVV10": 2.47, "optB88-vdW": 2.06, "RPBE": 2.79, "signs": "agree"}, "rates": {"about": "By transition-state theory, at kT/h over the highest in free energy of the top and the two sides, with no tunnelling, diffusion or count of equivalent paths. Where two fragments meet, a constant is per site, and is to be multiplied by both coverages. The adsorbate's atoms vibrate harmonically on a rigid slab, with imaginary modes and those under 50 cm⁻¹ raised to that, which understates the entropy of what is loosely bound. They leave out the layer's own vibrations and the entropy of its arrangements.", "°C": [200, 300, 400], "forward": {"rev-vdW-DF2_zero_point_change_to_the_top_eV": -0.09, "rev-vdW-DF2_prefactor_over_the_top_at_300_°C_per_s": "5.3e+12", "log10_rate_constant_per_s": {"rev-vdW-DF2": [-3.9, -1.0, 1.1], "r²SCAN+rVV10": [-6.3, -2.9, -0.5], "optB88-vdW": [-4.4, -1.3, 0.8], "RPBE": [-8.3, -4.6, -1.9], "range": [4.4, 3.6, 3.0], "range_without_RPBE": [2.4, 1.9, 1.6]}}, "backward": {"rev-vdW-DF2_zero_point_change_to_the_top_eV": -0.09, "rev-vdW-DF2_prefactor_over_the_top_at_300_°C_per_s": "4.3e+13", "log10_rate_constant_per_s": {"rev-vdW-DF2": [-5.0, -1.7, 0.6], "r²SCAN+rVV10": [-8.0, -4.1, -1.4], "optB88-vdW": [-5.5, -2.1, 0.3], "RPBE": [-3.6, -0.5, 1.6], "range": [4.4, 3.6, 3.0], "range_without_RPBE": [3.0, 2.4, 2.0]}}, "from_the_gas": {"about": "Of an ideal gas that is trapped at every collision, and then either leaves or takes this step, on 15 sites a nm². It assumes a free way to where the path begins, which may be a ready hole in the layer, so the real chance may be orders of magnitude lower.", "collisions_per_site_and_s_at_10_Pa": [6500.0, 5900.0, 5400.0], "log10_chance_per_collision_if_the_way_in_is_free": {"rev-vdW-DF2": [-16.5, -14.2, -12.6], "r²SCAN+rVV10": [-17.5, -15.0, -13.2], "optB88-vdW": [-16.2, -13.9, -12.3], "RPBE": [-35.0, -29.5, -25.5], "range": [18.8, 15.6, 13.2], "range_without_RPBE": [1.3, 1.1, 0.9]}}}, "in_rev-vdW-DF2": {"apart": {"CH3CH2I*": "I to 1 Ir", "C2H5*": "C to 1 Ir", "I*": "I to 3 Ir"}, "along_the_path": {"before": {"eV_against_the_top_on_the_structures_mesh": -0.68, "parting_C5–I8_Å": 2.25, "bonded": "I to 3 Ir"}, "top": {"eV_against_the_top_on_the_structures_mesh": 0.0, "parting_C5–I8_Å": 3.16, "bonded": "I to 3 Ir"}, "after": {"eV_against_the_top_on_the_structures_mesh": -0.82, "parting_C5–I8_Å": 3.78, "bonded": "C to 1 Ir; H to 1 Ir; I to 3 Ir"}}, "at_the_top": {"bonds_to_the_slab_Å": {"I8–Ir(s)": [2.67, 2.68, 2.81]}, "own_bonds_Å": {"C1–H2": 1.11, "C1–H3": 1.1, "C1–H4": 1.1, "C1–C5": 1.46, "C5–H6": 1.09, "C5–H7": 1.08}, "bader_charge_e": 0.46, "bader_charges_e": {"C1": -0.0, "H2": 0.07, "H3": 0.01, "H4": 0.09, "C5": -0.08, "H6": 0.09, "H7": 0.12, "I8": 0.17}, "work_function_eV": {"the_layer_alone": 6.01, "with_it": 5.13}, "wavenumbers_cm-1": "83i 60 90 96 118 120 152 172 245 424 721 798 930 1064 1168 1302 1380 1390 1424 2856 2915 3026 3040 3168", "to_the_nearest_spectators_Å": ["H7–Cl(l) 2.28", "H7–Cl(l) 2.53", "H4–Cl(l) 2.54"], "structure_Å": "C1 0.00 0.00 4.13; H2 0.68 0.59 4.79; H3 -0.90 -0.26 4.70; H4 0.59 -0.90 3.88; C5 -0.25 0.83 2.94; H6 -1.18 1.38 2.82; H7 0.61 1.14 2.36; I8 -2.27 -1.47 2.13; Ir(s) -0.91 -2.06 -0.09; Ir(s) -2.27 0.29 -0.06; Ir(s) -3.64 -2.09 -0.08; Cl(l) 1.79 3.09 2.32; Cl(l) 2.99 0.28 2.32; Cl(l) 1.52 -2.62 2.26"}}, "notes": ["In RPBE the reactant lies above the free molecule at this structure, so barriers and rates from that state mean little there."], "run_times": ["a search for a fragment's layers with the learned potential PET-MAD (112 atoms): 2,053 s on 16 vCPUs (AMD EPYC).", "anneals by molecular dynamics, and relaxations with a learned potential, and not DFT (104 atoms): 101 s on one shared H100.", "relaxations with a learned potential, and not DFT (104 atoms): 1 s on one shared H100.", "rev-vdW-DF2 relaxation of a slab in our DFT code, 5 runs (104 atoms): 65 to 222 s each on 16 vCPUs (AMD EPYC).", "rev-vdW-DF2 single point on a slab in our DFT code, with a search for lower electronic states, 4 runs (104 to 112 atoms): 75 to 1,726 s each on 16 vCPUs (AMD EPYC, Intel Xeon).", "a search for a fragment's poses with the learned potential PET-MAD (104 atoms): 431 s on 16 vCPUs (AMD EPYC).", "a search for a step's saddles with the learned potential PET-MAD, 2 runs (104 to 112 atoms): 2,295 to 3,689 s each on 16 vCPUs (AMD EPYC, Intel Xeon).", "a search for a fragment's poses among spectators with the learned potential PET-MAD (112 atoms): 479 s on 16 vCPUs (Intel Xeon).", "rev-vdW-DF2 search for a saddle and its ends in our DFT code, with the learned potential PET-MAD choosing the steps (112 atoms): 7,332 s on 16 vCPUs (Intel Xeon).", "r²SCAN+rVV10 single point on a slab in our DFT code, with a search for lower electronic states, 2 runs (104 to 112 atoms): 275 to 359 s each on 16 vCPUs (AMD EPYC).", "optB88-vdW single point on a slab in our DFT code, with a search for lower electronic states, 2 runs (104 to 112 atoms): 91 to 101 s each on 16 vCPUs (AMD EPYC).", "RPBE single point on a slab in our DFT code, with a search for lower electronic states, 2 runs (104 to 112 atoms): 64 to 114 s each on 16 vCPUs (AMD EPYC, Intel Xeon).", "rev-vdW-DF2 force constants of an adsorbate by finite differences in our DFT code, 2 runs (112 atoms): 1,131 to 2,189 s each on 16 vCPUs (Intel Xeon)."]}